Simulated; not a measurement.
{"formula": "NiB2S4O16", "space_group": "C2/c", "property": "relaxed structure and formation energy", "method": {"name": "r²SCAN+U (U = 2.4 eV on Ni)", "program": "dft", "known_error": "On oxides and halides with a U in our tests, it missed measured formation enthalpies by 0.03 eV per atom and volumes by 1% on average. Its competing phases and elements may have used any of our builds. Put on one zero, their energies agreed within 0.13 meV per atom in nine of ten, but about one magnetic run in fifty ended in another state."}, "notes": ["The hull is built from a list of measured and predicted phases of these elements, in the same method. Most of those were relaxed by a learned potential and then loosely by DFT, which in a few left the potential's cell as it was.", "The energies of the metals with a U, and of O₂, F₂ and Cl₂, each have a shift that is fitted to measured formation enthalpies.", "A label such as S1 counts that element's sites, in the structure's order.", "Our list of phases has no other structure of this formula, so none was compared.", "In our tests on oxides of divalent Mn or Ni, the gap in r²SCAN with a U was mostly too narrow, by up to 1.8 eV.", "r²SCAN+U can choose the wrong magnetic order, or give one to a crystal that really has none."], "caution": "Some of these results are doubtful; see the notes after them.", "structure": {"cell": {"a": 17.352, "b": 5.306, "c": 14.43, "beta": 125.8}, "sites": [["Ni", "4e", 0, 0.0917, 0.25], ["B", "8f", 0.2317, 0.2249, 0.1249], ["S", "8f", 0.1308, 0.0733, 0.6685], ["S", "8f", 0.1339, 0.4149, 0.9066], ["O", "8f", 0.0753, 0.289, 0.6092], ["O", "8f", 0.0767, 0.3628, 0.3737], ["O", "8f", 0.0852, 0.1767, 0.8709], ["O", "8f", 0.0938, 0.1043, 0.21], ["O", "8f", 0.15, 0.072, 0.0923], ["O", "8f", 0.1956, 0.447, 0.8641], ["O", "8f", 0.2036, 0.4196, 0.0366], ["O", "8f", 0.2333, 0.1431, 0.7693]], "relaxed_in": "r²SCAN+U (U = 2.4 eV on Ni)", "before_relaxation": {"source": "a calculated one from the Open Quantum Materials Database", "space_group": "C2/c", "cell": {"a": 17.173, "b": 5.195, "c": 14.221, "beta": 126.53}, "sites": [["Ni", "4e", 0, 0.078, 0.25], ["B", "8f", 0.2317, 0.2149, 0.126], ["S", "8f", 0.1257, 0.088, 0.6612], ["S", "8f", 0.1356, 0.4331, 0.9097], ["O", "8f", 0.0663, 0.3036, 0.5969], ["O", "8f", 0.0794, 0.3366, 0.3803], ["O", "8f", 0.084, 0.193, 0.8704], ["O", "8f", 0.0928, 0.0932, 0.2089], ["O", "8f", 0.1447, 0.0668, 0.0847], ["O", "8f", 0.1971, 0.4685, 0.8655], ["O", "8f", 0.2086, 0.4284, 0.0435], ["O", "8f", 0.231, 0.169, 0.7618]]}}, "values": {"formation_energy_eV_per_atom": -1.672, "energy_above_hull_meV_per_atom": 0, "band_gap_eV": 4.36, "gap_is_direct": false, "least_direct_gap_eV": 4.45, "density_g_per_cm3": 2.86, "volume_Å3_per_atom": 11.71, "magnetic_order": "ferromagnetic", "kind_of_order_is_decided_in_this_method": false, "net_moment_μB_per_formula_unit": 2.0, "dimensions_of_bonding": 3, "is_polar": false, "nearest_neighbours_Å": {"S–O": 1.42, "B–O": 1.45, "Ni–O": 2.02}, "neighbours": {"Ni": "6 O (2 at 2.02 and 4 at 2.06 Å) [NiO₆ octahedron, angles 87 to 95°]", "B": "4 O (2 at 1.45, 1 at 1.48 and 1 at 1.49 Å)", "S1 and S2": "4 O at 1.42 to 1.55 Å", "O1": "1 S at 1.42 Å", "O2, O3 and O4": "1 S at 1.43 to 1.45 Å and 1 Ni at 2.02 to 2.06 Å (S–O–Ni 136 to 153°)", "O5, O6, O7 and O8": "1 B at 1.45 to 1.49 Å and 1 S at 1.52 to 1.55 Å (B–O–S 129 to 132°)"}, "lowest_mixture_of_other_formulas": [{"formula": "B2S2O9", "space_group": "C2", "share_of_atoms": 0.565, "formation_energy_eV_per_atom": -1.836, "structure_is_from": "the Materials Project"}, {"formula": "NiS2O7", "space_group": "P2_1", "share_of_atoms": 0.435, "formation_energy_eV_per_atom": -1.45, "structure_is_from": "our own calculations"}], "energy_above_that_mixture_meV_per_atom": -5}, "notes_on_the_results": {"notes": ["DFT reaches this structure both by itself and after a learned potential has taken the relaxation's first steps. No distortion of lower symmetry was looked for, except any that an order of spins or orbitals brings, so the crystal may be unstable against one.", "Another state ties with parallel spins, which are shown by convention.", "The lowest orders that were compared lie within 1 meV per magnetic atom of each other, so in this method the crystal would order only below about 10 K, if at all, unless other pairs of spins couple more strongly.", "Through its 6 O, Ni shares corners with 6 S. Through its 4 O, B shares corners with 4 S. Through its 4 O, S1 shares corners with 1 Ni and 2 B. Through its 4 O, S2 shares corners with 2 Ni and 2 B.", "The formation energy is relative to Ni's fitted energy, α-rhombohedral B, orthorhombic S₈ and O₂'s fitted energy.", "The relaxed crystal is itself among the listed phases, one from OQMD.", "The magnetic order is undecided, since the lowest states are too close to rank with confidence.", "The gap depends on the order: in r²SCAN+U and on the same k-points, another state, with opposed spins and no net moment, has a gap that is 0.12 eV wider.", "Occupations of the d shells' natural orbitals, out of 1 for each spin, with U = 2.4 eV on Ni: Ni, majority 1.00 × 3, 0.99 × 2 and minority 1.00 × 3, 0.11, 0.09.", "The band gap runs from the top of the valence bands at Γ in the majority spin to the bottom of the conduction bands at the zone-boundary point k = (0.5, 0.5, −0.5) in the other. The least direct gap within one spin lies at the zone-boundary point k = (0.5, 0.5, −0.5). Here k is in the reciprocal axes of the conventional cell."]}, "run_times": {"relaxation_and_ground_state": ["The learned potential PET-OMat, first guess at the structure, which DFT may not use (46 atoms): 14 s on 4 vCPUs (Intel Xeon).", "r²SCAN+U single point, 17 runs: from 12 s (46 atoms, 20 k-points, light settings) to 98 s (92 atoms, 60 k-points, spin-polarised) on 16 vCPUs (AMD EPYC), summing to 8.1 min.", "r²SCAN+U relaxation, 2 runs (46 atoms, spin-polarised): 34 s (24 k-points, 7 steps) and 40 s (20 k-points, 8 steps) on 16 vCPUs (AMD EPYC).", "r²SCAN+U single point with band energies, 3 runs (46 atoms, 120 k-points, spin-polarised): from 65 s (bands at 30 k-points) to 76 s (bands at 62 k-points) on 16 vCPUs (AMD EPYC), summing to 3.5 min.", "Together these used 3.4 vCPU-hours."]}}